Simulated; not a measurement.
{"formula": "TiVMoMn", "space_group": "P4mm", "property": "magnetic ground state among collinear orders", "method": {"name": "r²SCAN", "program": "dft", "known_error": "On metals of V to Ni other than oxides and halides in our tests, it told rightly whether a magnet has a net moment or is an antiferromagnet in 82 of 96, made strong magnets' net moments 14% too large on average, and gave moments to 13 of 22 that have no magnetic order. Its competing phases and elements may have used any of our builds. Put on one zero, their energies agreed within 0.13 meV per atom in nine of ten, but about one magnetic run in fifty ended in another state."}, "notes": ["The moments are spins alone, and a site's is that within a sphere whose radius is about 0.4 of its atom's shortest bond.", "Plain r²SCAN's moments in the antiferromagnetic metals that we tested were about right where the measured ones are large, but 1 to 2 μB too high where those are about 2 μB or less. Plain r²SCAN also gives moments, small or large, to many metals that have no magnetic order."], "caution": "Some of these results are doubtful; see the notes after them.", "values": {"magnetic_order": "antiferromagnetic", "kind_of_order_is_decided_in_this_method": true, "net_moment_μB_per_formula_unit": 0.0, "site_moments_μB": {"Ti": [0.53, -0.53], "V": [1.33, -1.33], "Mo": [0.33, -0.33], "Mn": [3.12, -3.12]}, "list_of_orders": [{"order": "the ground state's order (spins opposed in all of the Mn–V pairs at 2.65 Å, none of the Mn–Mn pairs at 3.09 Å, none of the Mn–V pairs at 5.18 Å and 1/3 of the Mn–Mn pairs at 6.19 Å)", "energy_meV_per_magnetic_atom": -16.5}, {"order": "Mn opposed to V (spins opposed in all of the Mn–V pairs at 2.65 Å, none of the Mn–Mn pairs at 3.09 Å, all of the Mn–V pairs at 5.18 Å and none of the Mn–Mn pairs at 6.19 Å)", "energy_meV_per_magnetic_atom": 0}, {"order": "spins opposed in half of the Mn–Mn pairs at 3.09 Å and none at 6.19 Å (no moment on V)", "energy_meV_per_magnetic_atom": 119}]}, "structure": {"cell": {"a": 3.085, "c": 6.191}, "sites": [["Ti", "1a", 0, 0, 0], ["V", "1a", 0, 0, 0.5076], ["Mo", "1b", 0.5, 0.5, 0.7437], ["Mn", "1b", 0.5, 0.5, 0.2652]], "relaxed_in": "r²SCAN", "starting_structure": "a calculated one from the Alexandria database"}, "ground_state": {"method": "r²SCAN", "program": "dft", "energy_above_hull_meV_per_atom": 74}, "notes_on_the_results": {"notes": ["By their coarse meshes of k-points, the list's energies can be several meV off.", "Spins are opposed in all of the Mn–V pairs at 2.65 Å and in none of the Mn–Mn pairs at 3.08 Å. The spins form (001) layers 1.5 to 4.7 Å apart, two up and two down.", "This is the lowest state found from 11 collinear starts. The list's distances and energies, per V or Mn atom, are from rougher runs with fewer k-points, on the structure relaxed from parallel spins. With the two compared states relaxed and with the full k-points, this state lies 18.6 meV per V or Mn atom below the state that parallel spins led to. Some spins of a parallel start turned over by themselves, so there is no relaxed parallel state to compare with. The list leaves out further states, from +121 up."]}}